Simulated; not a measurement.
{"formula": "NbPd14In", "space_group": "P4/mmm", "property": "relaxed structure and formation energy", "method": {"name": "r²SCAN", "program": "dft", "known_error": "On alloys and other crystals with few anions or none in our tests, it missed measured formation enthalpies by 0.05 eV per atom and volumes by 1.5% on average. Its competing phases and elements may have used any of our builds. Put on one zero, their energies agreed within 0.13 meV per atom in nine of ten, but about one magnetic run in fifty ended in another state."}, "notes": ["A learned potential took the relaxation's first steps, and DFT finished it. No distortion of lower symmetry was looked for, except any that an order of spins or orbitals brings, so the crystal may be unstable against one.", "The hull is built from a list of measured and predicted phases of these elements, in the same method. Most of those were relaxed by a learned potential and then loosely by DFT, which in a few left the potential's cell as it was.", "In our tests the cohesive energies of 22 transition metals missed by 0.4 eV per atom on average, and a compound carries its elements' errors in proportion.", "The states at the Fermi level are averaged over about 0.1 eV.", "A label such as Pd1 counts that element's sites, in the structure's order.", "The formation energy is relative to bcc Nb, fcc Pd (ferromagnetic in r²SCAN, unlike the real metal; the moments lower that metal by about 10 meV per Pd atom) and tetragonal In.", "Our list of phases has no other structure of this formula, so none was compared."], "values": {"formation_energy_eV_per_atom": -0.257, "energy_above_hull_meV_per_atom": 41, "cohesive_energy_eV_per_atom": 4.4, "band_gap_eV": 0.0, "states_at_fermi_level_per_eV_per_atom": 0.86, "unenhanced_sommerfeld_coefficient_mJ_per_K2_per_mol_of_atoms": 2.02, "density_g_per_cm3": 11.52, "volume_Å3_per_atom": 15.29, "magnetic_order": "none", "dimensions_of_bonding": 3, "is_polar": false, "nearest_neighbours_Å": {"Nb–Pd": 2.73, "Pd–Pd": 2.76, "Pd–In": 2.78}, "neighbours": {"Nb": "12 Pd (8 at 2.73 and 4 at 2.81 Å) [cuboctahedron]", "Pd1 and Pd3": "12 Pd at 2.77 to 2.81 Å [cuboctahedron]", "Pd2": "12 Pd (4 at 2.81 and 8 at 2.82 Å) [cuboctahedron]", "Pd4": "8 Pd at 2.76 Å, 2 Nb at 2.81 Å and 2 In at 2.81 Å [cuboctahedron]", "Pd5": "1 Nb at 2.73 Å, 10 Pd at 2.76 to 2.86 Å and 1 In at 2.78 Å [cuboctahedron]", "In": "12 Pd (8 at 2.78 and 4 at 2.81 Å) [cuboctahedron]"}, "shortest_distances_of_other_pairs_Å": {"Nb–In": 3.97}, "lowest_mixture_of_other_formulas": [{"formula": "NbPd8", "space_group": "I4/mmm", "share_of_atoms": 0.562, "formation_energy_eV_per_atom": -0.299, "structure_is_from": "OQMD"}, {"formula": "Pd8In", "space_group": "I4/mmm", "share_of_atoms": 0.281, "formation_energy_eV_per_atom": -0.231, "structure_is_from": "Alexandria"}, {"formula": "Pd4In", "space_group": "I4/m", "share_of_atoms": 0.156, "formation_energy_eV_per_atom": -0.414, "structure_is_from": "our own calculations"}], "energy_above_that_mixture_meV_per_atom": 41}, "structure": {"cell": {"a": 5.617, "c": 7.752}, "sites": [["Nb", "1a", 0, 0, 0], ["Pd", "1b", 0, 0, 0.5], ["Pd", "1d", 0.5, 0.5, 0.5], ["Pd", "2e", 0, 0.5, 0.5], ["Pd", "2f", 0, 0.5, 0], ["Pd", "8r", 0.2458, 0.2458, 0.2469], ["In", "1c", 0.5, 0.5, 0]], "relaxed_in": "r²SCAN", "before_relaxation": {"source": "a calculated one from the Alexandria database", "space_group": "P4/mmm", "cell": {"a": 5.696, "c": 7.769}, "sites": [["Nb", "1a", 0, 0, 0], ["Pd", "1b", 0, 0, 0.5], ["Pd", "1d", 0.5, 0.5, 0.5], ["Pd", "2e", 0, 0.5, 0.5], ["Pd", "2f", 0, 0.5, 0], ["Pd", "8r", 0.2458, 0.2458, 0.2474], ["In", "1c", 0.5, 0.5, 0]]}}, "notes_on_the_results": {"notes": ["No lower state came from starting with parallel or opposed spins."]}, "run_times": {"relaxation_and_ground_state": ["The learned potential PET-MAD, first guess at the structure, which DFT may not use (16 atoms): 12 s on 4 vCPUs (Intel Xeon).", "r²SCAN single point, 18 runs (16 atoms): from 18 s (150 k-points, light settings) to 64 s (150 k-points, spin-polarised, light settings) on 4 vCPUs (Intel Xeon), summing to 12 min.", "r²SCAN single point, 3 runs: from 14 s (16 atoms, 150 k-points, spin-polarised, light settings) to 30 s (32 atoms, 100 k-points, spin-polarised, light settings) on 16 vCPUs (Intel Xeon), summing to 61 s.", "r²SCAN relaxation, 2 runs (16 atoms): 11 s (150 k-points, 5 steps) and 45 s (864 k-points, 4 steps) on 16 vCPUs (Intel Xeon).", "r²SCAN single point with band energies (16 atoms, 245 k-points, bands at 100 k-points): 21 s on 16 vCPUs (Intel Xeon).", "Together these used 84 vCPU-minutes."]}}